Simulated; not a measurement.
{"formula": "LaGdN2", "space_group": "R-3m", "property": "magnetic ordering temperature, exchange couplings and magnons", "method": {"name": "r²SCAN fit to collinear orders' energies, with a classical Monte Carlo", "program": "The DFT code and UppASD 6.0.2", "known_error": "Our tests had too few crystals with such spins to give its error."}, "notes": ["These values belong to the calculated collinear order, which may well not be the real one, and another order would have others.", "The couplings are from the energies of collinear orders, with the relaxed crystal held. 16 runs were made, in cells of up to 16 atoms. The k-meshes have 64 to 128 points.", "The Curie–Weiss temperature is much rougher than an ordering temperature, and can have the wrong sign where couplings compete.", "A coupling's neighbours are the number of such pairs that an atom of its first site has, on average.", "With the same couplings, quantum spins S would have mean-field and Curie–Weiss temperatures (S + 1)/S times as large as these classical ones.", "The model leaves out the spins' dipolar energy, which matters where they order at a few kelvin.", "The remaining notes are on the crystal's structure and ground state.", "r²SCAN can choose the wrong magnetic order, or give one to a crystal that really has none."], "caution": "Some of these results are doubtful; see the notes after them.", "structure": {"cell": {"a": 3.629, "c": 17.873}, "sites": [["La", "3a", 0, 0, 0], ["Gd", "3b", 0, 0, 0.5], ["N", "6c", 0, 0, 0.2459]], "relaxed_in": "r²SCAN", "starting_structure": "a calculated one from the Materials Project"}, "values": {"neel_temperature_K": 15, "mean_field_temperature_K": 25, "curie_weiss_temperature_K": 25, "model_keeps_the_order": true, "magnon_bandwidth_meV": 2.8, "mean_spins_with_what_they_induce_μB": {"Gd": 7.0}, "chief_couplings": [{"pair": "Gd–Gd", "distance_Å": 3.63, "neighbours": 6, "J_meV": 0.91}, {"pair": "Gd–Gd", "distance_Å": 7.26, "neighbours": 6, "J_meV": 0.18}]}, "ground_state": {"method": "r²SCAN", "program": "dft", "energy_above_hull_meV_per_atom": 35, "magnetic_order": "antiferromagnetic", "kind_of_order_is_decided_in_this_method": false}, "notes_on_the_results": {"notes": ["They are fitted to E = −Σ J e·e over pairs of unit vectors, so a positive J favours parallel spins. There are 5 couplings, out to 7.3 Å, which take in those of longer bonds. Of the couplings, 3 are too small to tell from none, and taken as none. The fit misses the energies by 0.20 meV per spin, where those energies span 4.6 meV per spin. So large a misfit could hide weak couplings that matter, so the results are rough.", "All of one atom's couplings add up to: Gd +6.52 meV.", "In the model this order is stable against every small turn, so no spiral, canting or other order lies lower.", "In one direction its order has next to no stiffness, since its layers or chains are hardly coupled or since couplings cancel, and a lone layer or chain of such spins never quite orders. So the Monte Carlo's figure is only an estimate: the temperature at which the order spreads across the finite sample that was simulated, or across one of its layers. Whether and where the real crystal orders would depend on its anisotropy and on quantum fluctuations, which are left out.", "The magnons are from linear spin-wave theory without anisotropy, and a softer mode lies below the long waves, so no speed is given for them.", "The remaining notes are on the crystal's structure and ground state.", "Learned potentials relaxed some other structures of this formula and put them higher, and DFT didn't calculate them, so one may still be lower.", "The magnetic order is undecided, since the lowest states are too close to rank with confidence.", "In r²SCAN, a gap as narrow as this crystal's is often half the real one, or less."]}, "run_times": {"this_property": ["r²SCAN single point, 6 runs (8 atoms, 128 k-points, spin-polarised): 8 to 18 s each on 4 vCPUs, summing to 78 s.", "r²SCAN single point, 10 runs (16 atoms, spin-polarised): from 5 s (64 k-points) to 21 s (80 k-points) on 16 vCPUs, summing to 2.3 min.", "UppASD, classical Heisenberg Monte Carlo temperature scan with the model's ground state and spin waves (2 spins and 12 couplings per cell, supercells of some thousands of spins): 36 s on 16 vCPUs (AMD EPYC).", "Together these used 52 vCPU-minutes."]}}